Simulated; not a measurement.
{"formula": "WO3", "space_group": "P2_12_12_1", "property": "Raman spectrum", "method": {"name": "harmonic modes at Γ, from force constants, Born charges and Raman tensors by perturbation theory in r²SCAN, with Placzek's formula for a powder's areas at 532 nm and 300 K, off resonance", "program": "The DFT code, with our own scripts for the modes, their symmetries and their areas", "known_error": "In our tests on 40 insulators, half of 110 measured Raman lines were met within 1.4%, and nine in ten within 7%; the line of largest area was the one that is measured strongest in 8 of 10 crystals (whose spectra we took from memory), and no efficiency was set against a measured one."}, "notes": ["Strongest means of largest area. Widths aren't calculated, and a narrow line may stand taller.", "Only a few kinds of bond are examined in naming a mode's motion, so it may also stretch others.", "Polar modes are given at their transverse frequencies, with only the Raman area that is scattered within about 15 cm⁻¹ of those. Their longitudinal and oblique waves scatter at other frequencies, and are left out of the lines, the total and the shares.", "Stability away from Γ wasn't calculated.", "The values leave out spin–orbit coupling.", "The remaining notes are on the crystal's structure and ground state.", "The gap in r²SCAN is typically 20 to 30% too narrow, by our tests."], "caution": "Some of these results are doubtful; see the notes after them.", "structure": {"cell": {"a": 5.196, "b": 5.287, "c": 7.736}, "sites": [["W", "4a", 0.2348, 0.0028, 0.0361], ["O", "4a", 0.0364, 0.2873, 0.0329], ["O", "4a", 0.0306, 0.2789, 0.467], ["O", "4a", 0.1845, 0.0078, 0.7559]], "relaxed_in": "r²SCAN", "starting_structure": "a calculated one from the Alexandria database"}, "values": {"lines_allowed_by_symmetry": 45, "strongest_line_cm-1": 60, "strongest_line_percent_of_area": 19, "strongest_line_efficiency_1e-9_per_cm_per_sr": 4700, "total_efficiency_1e-9_per_cm_per_sr": 24000, "lines": [{"frequency_cm-1": 57, "symmetry": "A", "area_percent_of_strongest": 26, "kinetic_energy_and_motion": "W 73%, O 27%"}, {"frequency_cm-1": 60, "symmetry": "B1", "area_percent_of_strongest": 100, "kinetic_energy_and_motion": "W 72%, O 28%"}, {"frequency_cm-1": 76, "symmetry": "B1", "area_percent_of_strongest": 24, "kinetic_energy_and_motion": "O 80%, W 20%"}, {"frequency_cm-1": 88, "symmetry": "A", "area_percent_of_strongest": 29, "kinetic_energy_and_motion": "O 60%, W 40%"}, {"frequency_cm-1": 128, "symmetry": "B3", "area_percent_of_strongest": "<1", "kinetic_energy_and_motion": "O 90%"}, {"frequency_cm-1": 145, "symmetry": "A", "area_percent_of_strongest": 20, "kinetic_energy_and_motion": "W 74%, O 26%"}, {"frequency_cm-1": 166, "symmetry": "B2", "area_percent_of_strongest": "<1", "kinetic_energy_and_motion": "W 70%, O 30%"}, {"frequency_cm-1": 176, "symmetry": "A", "area_percent_of_strongest": 5, "kinetic_energy_and_motion": "O 97%"}, {"frequency_cm-1": 180, "symmetry": "B2", "area_percent_of_strongest": "<1", "kinetic_energy_and_motion": "O 56%, W 44%"}, {"frequency_cm-1": 182, "symmetry": "B3", "area_percent_of_strongest": "<1", "kinetic_energy_and_motion": "W 61%, O 39%"}, {"frequency_cm-1": 206, "symmetry": "B3", "area_percent_of_strongest": 4, "kinetic_energy_and_motion": "W 56%, O 44%"}, {"frequency_cm-1": 206, "symmetry": "A", "area_percent_of_strongest": 24, "kinetic_energy_and_motion": "W 59%, O 41%"}, {"frequency_cm-1": 206, "symmetry": "B1", "area_percent_of_strongest": 29, "kinetic_energy_and_motion": "O 60%, W 40%"}, {"frequency_cm-1": 237, "symmetry": "B2", "area_percent_of_strongest": "<1", "kinetic_energy_and_motion": "O 61%, W 39%"}, {"frequency_cm-1": 256, "symmetry": "A", "area_percent_of_strongest": 38, "kinetic_energy_and_motion": "O 96%"}, {"frequency_cm-1": 267, "symmetry": "B3", "area_percent_of_strongest": 2, "kinetic_energy_and_motion": "O 92%"}, {"frequency_cm-1": 267, "symmetry": "B1", "area_percent_of_strongest": 4, "kinetic_energy_and_motion": "O 69%, W 31%"}, {"frequency_cm-1": 271, "symmetry": "B3", "area_percent_of_strongest": 1, "kinetic_energy_and_motion": "O 64%, W 36%"}, {"frequency_cm-1": 284, "symmetry": "B2", "area_percent_of_strongest": "<1", "kinetic_energy_and_motion": "O 85%"}, {"frequency_cm-1": 297, "symmetry": "A", "area_percent_of_strongest": 20, "kinetic_energy_and_motion": "O 91%"}, {"frequency_cm-1": 306, "symmetry": "B3", "area_percent_of_strongest": "<1", "kinetic_energy_and_motion": "O 97%"}, {"frequency_cm-1": 318, "symmetry": "B2", "area_percent_of_strongest": "<1", "kinetic_energy_and_motion": "O 91%"}, {"frequency_cm-1": 335, "symmetry": "B1", "area_percent_of_strongest": 1, "kinetic_energy_and_motion": "O 80%, W 20%"}, {"frequency_cm-1": 336, "symmetry": "B2", "area_percent_of_strongest": "<1", "kinetic_energy_and_motion": "O 96%"}, {"frequency_cm-1": 350, "symmetry": "B3", "area_percent_of_strongest": "<1", "kinetic_energy_and_motion": "O 96%"}, {"frequency_cm-1": 362, "symmetry": "A", "area_percent_of_strongest": 5, "kinetic_energy_and_motion": "O 76%, W 24%"}, {"frequency_cm-1": 372, "symmetry": "B1", "area_percent_of_strongest": "<1", "kinetic_energy_and_motion": "O 70%, W 30%"}, {"frequency_cm-1": 373, "symmetry": "B3", "area_percent_of_strongest": 2, "kinetic_energy_and_motion": "O 70%, W 30%"}, {"frequency_cm-1": 420, "symmetry": "B2", "area_percent_of_strongest": "<1", "kinetic_energy_and_motion": "O 72%, W 28%"}, {"frequency_cm-1": 428, "symmetry": "B1", "area_percent_of_strongest": "<1", "kinetic_energy_and_motion": "O 99%"}, {"frequency_cm-1": 430, "symmetry": "A", "area_percent_of_strongest": 1, "kinetic_energy_and_motion": "O 99%"}, {"frequency_cm-1": 461, "symmetry": "B2", "area_percent_of_strongest": "<1", "kinetic_energy_and_motion": "O 99%"}, {"frequency_cm-1": 464, "symmetry": "B1", "area_percent_of_strongest": "<1", "kinetic_energy_and_motion": "O 100%"}, {"frequency_cm-1": 615, "symmetry": "B1", "area_percent_of_strongest": 31, "kinetic_energy_and_motion": "O 99%; stretches W–O"}, {"frequency_cm-1": 627, "symmetry": "B2", "area_percent_of_strongest": "<1", "kinetic_energy_and_motion": "O 99%; stretches W–O"}, {"frequency_cm-1": 650, "symmetry": "A", "area_percent_of_strongest": 63, "kinetic_energy_and_motion": "O 98%; stretches W–O"}, {"frequency_cm-1": 667, "symmetry": "B3", "area_percent_of_strongest": "<1", "kinetic_energy_and_motion": "O 98%; stretches W–O"}, {"frequency_cm-1": 720, "symmetry": "B3", "area_percent_of_strongest": "<1", "kinetic_energy_and_motion": "O 93%; stretches W–O"}, {"frequency_cm-1": 735, "symmetry": "A", "area_percent_of_strongest": 1, "kinetic_energy_and_motion": "O 94%; stretches W–O"}, {"frequency_cm-1": 796, "symmetry": "B1", "area_percent_of_strongest": "<1", "kinetic_energy_and_motion": "O 95%; stretches W–O"}, {"frequency_cm-1": 805, "symmetry": "A", "area_percent_of_strongest": 82, "kinetic_energy_and_motion": "O 95%; stretches W–O"}, {"frequency_cm-1": 867, "symmetry": "B2", "area_percent_of_strongest": "<1", "kinetic_energy_and_motion": "O 90%; stretches W–O"}, {"frequency_cm-1": 1022, "symmetry": "B3", "area_percent_of_strongest": "<1", "kinetic_energy_and_motion": "O 96%; stretches W–O"}, {"frequency_cm-1": 1039, "symmetry": "B1", "area_percent_of_strongest": "<1", "kinetic_energy_and_motion": "O 99%; stretches W–O"}, {"frequency_cm-1": 1072, "symmetry": "B2", "area_percent_of_strongest": "<1", "kinetic_energy_and_motion": "O 99%; stretches W–O"}], "optical_modes_by_where_symmetry_allows_them": {"Raman": "12A", "Raman and infrared": "11B1 + 11B2 + 11B3"}, "mean_electronic_permittivity": 5.35}, "measured": ["Measured on WO3 (P21/c): electronic permittivity 5 (300 K)."], "ground_state": {"method": "r²SCAN", "program": "dft", "energy_above_hull_meV_per_atom": 0, "magnetic_order": "none"}, "notes_on_the_results": {"notes": ["The line at 805 cm⁻¹ is 82% as strong as the strongest, so a small error could make them change places.", "In the vibration at 60 cm⁻¹, with the largest move of an atom taken as 0.1 Å, the first-order changes of length include −0.05 to +0.05 Å for W–O (1.75 to 2.00 Å long, and changing most at 2.00).", "For the three strongest lines, the sites with at least 15% of the kinetic energy are: W (72%) in the B1 line at 60 cm⁻¹; O3 (90%) in the A line at 805 cm⁻¹; O1 (58%) and O2 (35%) in the A line at 650 cm⁻¹. An element's sites are numbered in the structure's order.", "With a least direct gap of only 2.23 eV in r²SCAN, the Raman strengths are rough, and in our test a gap of 1.2 eV gave ZnO the wrong strongest line. They grow fast as a gap narrows, so any error in the gap shows in them, and a laser of 2.33 eV that is near the real gap, or above it, gives other strengths, by resonance."]}, "run_times": {"this_property": ["r²SCAN DFPT Γ-point phonons, permittivity and Born charges with their ground state (16 atoms, 72 k-points, further k-points of its own for the field's response): 52 s on 16 vCPUs (AMD EPYC).", "r²SCAN DFPT Raman tensors and χ⁽²⁾ with their ground state (16 atoms, 75 k-points, 144-point k-mesh for the density and further k-points of its own for the field's response): 3.3 min on 16 vCPUs (AMD EPYC).", "Together these used 66 vCPU-minutes."]}}